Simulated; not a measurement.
{"formula": "Y2V2O7", "space_group": "Fd-3m", "property": "core-level shift in X-ray photoemission", "of": {"line": "V 2p", "reference": "vanadium, in space group 229"}, "method": {"name": "r²SCAN without a U or spin–orbit coupling, with a core electron lifted to the Fermi level on one atom in a supercell of 88 atoms, and the valence electrons relaxed (ΔSCF). Our own script subtracts the reference crystal's result", "program": "VASP 6.6.1", "known_error": "Our only tests on magnets were ten lines of Fe, Co, Ni, NiO, Co₃Sn₂S₂, CuBi₂O₄ and VN (to which r²SCAN gives moments), of which divalent Cu's lay 1.5 eV below the measured one, and the others from 0.7 below to 0.4 above, while in ionic oxides without moments most lines were about 1 eV too high."}, "notes": ["A positive shift is a higher binding energy than the reference's. The initial-state part is from the level's depth in the ground state, and the screening part is positive where the hole is screened less well than in the reference. Satellites, vibrations and surfaces are left out.", "The level's depth is from the crystal's own cell, and the screening part from two runs of the supercell with the same settings, with the hole and without. There the hole's atom is a species of its own, and the others may have softer PAW files.", "The reference was calculated at its measured structure.", "The remaining notes are on the crystal's structure and ground state.", "r²SCAN+U can choose the wrong magnetic order, or give one to a crystal that really has none.", "A U can give moments to a compound with one d electron that really has none, as it does the metal SrVO₃, and VO₂, whose ions really pair."], "caution": "Some of these results are doubtful; see the notes after them.", "structure": {"origin_choice": 2, "cell": {"a": 10.002}, "sites": [["Y", "16c", 0, 0, 0], ["V", "16d", 0.5, 0.5, 0.5], ["O", "8a", 0.125, 0.125, 0.125], ["O", "48f", 0.4201, 0.125, 0.125]], "relaxed_in": "r²SCAN+U (U = 1 eV on V)", "starting_structure": "a calculated one from the Materials Project"}, "values": {"binding_energy_from_the_fermi_level_eV": 513.05, "binding_energy_shift_eV": 0.95, "initial_state_part_eV": 1.89, "screening_part_eV": -0.94, "counted_from": "the Fermi level", "reference_counted_from": "the Fermi level"}, "ground_state": {"method": "r²SCAN+U", "program": "our DFT code", "energy_above_hull_meV_per_atom": 40, "magnetic_order": "ferromagnetic"}, "notes_on_the_results": {"notes": ["The spins were started in the crystal's ferromagnetic order, but without its U. The reference, vanadium, is calculated with no moments allowed, so any shift includes what the moments themselves do. The calculated moment on V, if it is real, would split the line into a multiplet. That is left out, since the level is averaged over both spins, so a spectrum's tallest peak may lie elsewhere. The hole changes its atom's valence moment from 0.8 to 2.3 μB. A real line then has satellites, and this is the energy of its best screened part.", "A magnetic oxide or halide that has no gap here may be a false metal, whose orbitals can rearrange throughout the supercell once the hole lowers the symmetry, and so make the hole too cheap. A cell of 22 atoms gives the same cost within 0.1 eV, which shows no sign of such a rearrangement. It doesn't tell whether the real crystal has a gap.", "Its ground state has a gap, but any that it has in VASP's r²SCAN is too narrow to be told from none on this mesh, so it is treated as a metal.", "The remaining notes are on the crystal's structure and ground state.", "Learned potentials relaxed some other structures of this formula and put them higher, and DFT didn't calculate them, so one may still be lower."]}, "run_times": {"this_property": ["VASP, r²SCAN ground state with its core levels, 2 runs: 14 s (1 atom, 25×25×25 k-mesh) and 3.4 min (22 atoms, 6×6×6 k-mesh, spin-polarised) on 16 vCPUs (AMD EPYC).", "VASP, r²SCAN ΔSCF core-level binding energy from a ground state and a core-hole run, 3 runs: from 2.9 min (27 atoms, 4×4×4 k-mesh) to 37 min (88 atoms, 3×3×3 k-mesh, spin-polarised) on 16 vCPUs, summing to 54 min.", "Together these used 15 vCPU-hours.", "Its runs, timed or not, include those on its reference."]}}